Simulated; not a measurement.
{"formula": "La4Ti5Te3O24", "space_group": "P1", "property": "Bader charges", "method": {"name": "r²SCAN, with Bader's analysis of the density", "program": "our DFT code", "known_error": "In our tests on over 100 crystals, our DFT code's and VASP's mean charges of an element differed by 0.01 e in the median, and by about 0.3 e at most, in perchlorates, where our DFT code's match a calculation with all the electrons."}, "notes": ["Sites are numbered by element in the order of the structure's list, and are given only where an element's atoms differ by 0.05 e or more.", "A Bader charge is not an oxidation state: in a salt it's usually smaller, and in an alloy it also counts how the atoms share the space.", "Our own script averages the atoms' charges, and gives any maximum of the density on a bond between two like atoms of a non-metal or metalloid to those atoms.", "The values leave out spin–orbit coupling.", "The remaining notes are on the crystal's structure and ground state.", "The gap in r²SCAN is typically 20 to 30% too narrow, by our tests."], "caution": "The crystal's structure or ground state is in some doubt; see the notes after the results.", "structure": {"cell": {"a": 7.175, "b": 7.343, "c": 10.601, "alpha": 112.32, "beta": 109.23, "gamma": 91.22}, "sites": [["La", "1a", 0, 0, 0], ["La", "1a", 0.0374, 0.407, 0.4521], ["La", "1a", 0.51, 0.9926, 0.5022], ["La", "1a", 0.5639, 0.408, -0.0386], ["Ti", "1a", 0.1071, 0.5837, 0.1425], ["Ti", "1a", 0.1108, 0.0046, 0.6493], ["Ti", "1a", 0.6049, 0.5199, 0.6227], ["Ti", "1a", 0.6226, 0.0162, 0.167], ["Ti", "1a", 0.9437, 0.8636, 0.3349], ["Te", "1a", 0.442, 0.8446, 0.8251], ["Te", "1a", 0.4239, 0.3779, 0.2903], ["Te", "1a", 0.9618, 0.3713, 0.8039], ["O", "1a", 0.1002, 0.1117, 0.513], ["O", "1a", 0.0748, 0.6809, 1.0062], ["O", "1a", 0.1821, 0.9026, 0.8198], ["O", "1a", 0.1432, 0.3864, 0.249], ["O", "1a", 0.1986, 0.8205, 0.3091], ["O", "1a", 0.2228, 0.2815, 0.8207], ["O", "1a", 0.3528, 0.0995, 0.1526], ["O", "1a", 0.3341, 0.5889, 0.6706], ["O", "1a", 0.3988, -0.0229, 0.6925], ["O", "1a", 0.3797, 0.491, 0.1491], ["O", "1a", 0.4248, 0.2873, 0.4424], ["O", "1a", 0.5052, 0.7616, -0.0136], ["O", "1a", 0.515, 0.629, 0.4567], ["O", "1a", 0.6034, 0.0896, -0.0147], ["O", "1a", 0.6682, 0.9267, 0.3142], ["O", "1a", 0.6289, 0.3608, 0.7312], ["O", "1a", 0.6817, 0.3155, 0.2858], ["O", "1a", 0.6895, 0.7814, 0.7922], ["O", "1a", 0.8679, 0.0792, 0.6767], ["O", "1a", 0.8557, 0.615, 0.1734], ["O", "1a", 0.8987, 0.0298, 0.2109], ["O", "1a", 0.8325, 0.4828, 0.5964], ["O", "1a", 0.9382, 0.3178, 0.9635], ["O", "1a", 0.9902, 0.7647, 0.4844]], "relaxed_in": "r²SCAN", "starting_structure": "a calculated one from the Materials Project"}, "values": {"mean_charges_e": {"La": 2.3, "Ti": 2.31, "Te": 3.09, "O": -1.25}, "charges_of_unlike_sites_e": {"Te1": 3.43, "Te2": 3.42, "Te3": 2.43, "O1": -1.23, "O2": -1.18, "O3": -1.27, "O4": -1.3, "O5": -1.21, "O6": -1.28, "O7": -1.27, "O8": -1.29, "O9": -1.29, "O10": -1.26, "O11": -1.28, "O12": -1.25, "O13": -1.27, "O14": -1.3, "O15": -1.21, "O16": -1.26, "O17": -1.24, "O18": -1.27, "O19": -1.25, "O20": -1.21, "O21": -1.24, "O22": -1.14, "O23": -1.31, "O24": -1.2}, "mean_basin_volumes_Å3": {"La": 18.7, "Ti": 7.0, "Te": 10.6, "O": 14.1}}, "ground_state": {"method": "r²SCAN", "program": "our DFT code", "energy_above_hull_meV_per_atom": 7, "magnetic_order": "none"}, "notes_on_the_results": {"notes": ["The remaining notes are on the crystal's structure and ground state.", "The crystal's relaxation moved far from the starting structure."]}, "run_times": {"this_property": ["Our DFT code, r²SCAN single point with Bader charges (36 atoms, 84 k-points): 55 s on 16 vCPUs (AMD EPYC)."]}}